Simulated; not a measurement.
{"formula": "K4Si23", "space_group": "Pm-3n", "property": "relaxed structure and ground state", "method": {"name": "r²SCAN0", "program": "dft", "in_general": "The crystal is relaxed with density functional theory in a plane-wave PAW code, using r²SCAN0, a hybrid of r²SCAN with a quarter of exact exchange, with spin. DFT starts from a learned potential's guess (PET-MAD or PET-OMat) where that lies near the starting structure, and from the starting structure too where the guess goes far. A few collinear magnetic orders are tried wherever a moment survives, and the relaxation keeps the starting symmetry unless such an order lowers it. All this is at 0 K, for perfectly ordered crystals, without zero-point energy, spin–orbit coupling, a Hubbard U or long-range dispersion forces. Here r²SCAN relaxes each crystal first and searches its magnetic orders. r²SCAN0 then relaxes it again on a coarser k-mesh, and its energy is corrected to the usual mesh by the change that r²SCAN shows between the two. In HSE06, where we tested it, that leaves an error of about 2 meV per atom in an insulator, and up to 20 in a metal. Where both functionals give a crystal no moments and a gap of over 0.15 eV, and r²SCAN shows that the coarser mesh displaces its structure, that is corrected in the same way."}, "notes": ["r²SCAN0 began from r²SCAN's result, and ran on a coarser k-mesh. Its energy is corrected to the usual mesh by the change that r²SCAN shows between the two, which in a metal leaves it uncertain by 5 to 20 meV per atom."], "values": {"volume_Å3_per_atom": 19.95, "density_g_per_cm3": 2.47, "formation_energy_eV_per_atom": 0.013, "band_gap_eV": 0.0, "magnetic_order": "none"}, "structure": {"cell": {"a": 10.252}, "sites": [["K", "2a", 0, 0, 0], ["K", "6c", 0.25, 0, 0.5], ["Si", "6d", 0.25, 0.5, 0], ["Si", "16i", 0.1851, 0.1851, 0.1851], ["Si", "24k", 0, 0.1184, 0.3066]], "relaxed_in": "r²SCAN0", "starting_structure": "a calculated one from the Materials Project", "before_relaxation": {"space_group": "Pm-3n", "cell": {"a": 10.285}, "sites": [["K", "2a", 0, 0, 0], ["K", "6c", 0.25, 0, 0.5], ["Si", "6d", 0.25, 0.5, 0], ["Si", "16i", 0.185, 0.185, 0.185], ["Si", "24k", 0, 0.1184, 0.3066]]}}, "notes_on_the_results": {"notes": ["Relaxed K₄Si₂₃: space group Pm-3n, 54 atoms in the primitive cell, 19.95 Å³ per atom, 2.47 g/cm³", "Neighbours: K1 has 20 Si (8 at 3.29 and 12 at 3.37 Å). K2 has 24 Si at 3.46 to 3.95 Å. Si1 has 4 Si at 2.40 Å and 4 K at 3.62 Å. Si2 has 4 Si (1 at 2.31 and 3 at 2.37 Å) and 4 K (1 at 3.29 and 3 at 3.80 Å) [12 more Si at 3.79 to 3.85 Å]. Si3 has 4 Si (2 at 2.37, 1 at 2.40 and 1 at 2.43 Å) and 4 K (1 at 3.37, 2 at 3.46 and 1 at 3.95 Å) [10 more Si at 3.81 to 3.89 Å].", "Formation energy: 0.013 eV per atom, from bcc K (space group Im-3m) and Si (space group Fd-3m).", "Magnetism: no moments.", "r²SCAN had relaxed the crystal to 20.20 Å³ per atom.", "Band gap (r²SCAN0): none, so it is a metal."]}, "run_times": {"this_calculation": ["The learned potential PET-MAD, first guess at the structure, which DFT may not use (54 atoms): 16 s on 4 vCPUs (Intel Xeon).", "r²SCAN single point, 4 runs (54 atoms): from 7 s (3×3×3 k-mesh) to 14 s (3×3×3 k-mesh, spin-polarised) on 16 vCPUs, summing to 47 s.", "r²SCAN relaxation (54 atoms, 54 k-points, 4 steps): 15 s on 16 vCPUs (AMD EPYC).", "r²SCAN0 relaxation (54 atoms, 3×3×3 k-mesh, 4 steps): 9.4 min on 32 vCPUs (AMD EPYC).", "Together these used 5.3 vCPU-hours."]}}